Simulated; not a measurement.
{"step": "Zr(CH3)2(Cp)* → Zr(CH3)2* + (Cp)*", "abbreviations": {"Cp": "cyclopentadienyl, C5H5"}, "face": "ZrSi₂(021)", "about": "Part of a network of reactions for the thermal atomic layer deposition of ZrSi2 on itself. The slab was cut from the crystal at rev-vdW-DF2's lattice (a = 3.698, b = 14.789, c = 3.674 Å), and is 8.9 Å thick, with its lowest 56% of atoms held and Si outermost. In rev-vdW-DF2 it had the lowest surface energy, by only 2.8%, of 36 endings of 9 low-index faces that aren't polar, each in its smallest cell, at chemical potentials midway between those of the film's equilibria with its two neighbouring solids. In rev-vdW-DF2's tests of this slab with Cl, CO and an adatom, a finer k-mesh than the energies' moved an energy of adsorption by up to 0.02 eV (1.3%), a wider cell (where the site was the same) by 0.03 eV (2.3%), and more held layers by 0.10 eV (7.1%), where the percentages are of those energies' mean size. By rev-vdW-DF2's static energies this ending would take up more Si even at the film's Si-poor limit, so a lone fragment here binds to a face that would probably be partly covered.", "method": "Plane-wave PAW DFT in our DFT code. rev-vdW-DF2 made the structures and vibrations, from starts that learned potentials proposed, and r²SCAN+rVV10, optB88-vdW and RPBE are single points on those structures. optB88-vdW is close kin to rev-vdW-DF2, so their agreement shows little, and RPBE has no dispersion, so it binds large fragments too weakly. A star marks what is adsorbed. Each fragment is alone in its cell on a clean face, where a film that grows is crowded and rough. Energies are electronic, with no zero-point energy unless they say so. The slab is Zr18Si36, with its lowest 30 atoms held, in a cell of 0.92 nm² by 27.5 Å, with a dipole correction. Its k-mesh is 2×2 shifted for structures and 3×3 for energies, which are extrapolated from a Gaussian smearing of 0.2 eV. Each energy had a search for lower electronic states. rev-vdW-DF2's also tested for a magnet, and the other methods have spin only where it found one. Wavenumbers are with the slab held still, so by the reduced mass the stretch of a bond to one of its atoms is too low, by up to about half where that atom is much the lighter. Reactants and products are each at their lowest found, and apart, from runs that aren't among those timed here. Atoms count as bonded within 1.22 times the sum of their covalent radii plus 0.1 Å, and hollows of different stacking aren't told apart.", "search": "The learned potential PET-MAD began 32 scans, and refined the lowest, which it also tried at 24 other places. Another learned potential climbed from 32 copies of the lowest tops. DFT tried 1 of the lowest paths, and a lower one may exist. Moves between sites and conformers are taken to be faster than the step. One calculator jumped between all these structures, which is the likely cause of any warning on its trajectory's energy.", "known_errors": ["Against 15 barriers of small molecules on Ru, Rh, Ir and NiAl, derived from measurements (three are those of functionals that match molecular beams, one of them RPBE), the mean absolute error was 0.41 eV (46% of the mean size) in rev-vdW-DF2, 0.50 (55%) in r²SCAN+rVV10, 0.35 (39%) in optB88-vdW and 0.16 (18%) in RPBE. On average rev-vdW-DF2 put the 7 from the gas 0.56 eV (77%) too low, the 5 splittings on the surface 0.29 eV (31%) too low and the 3 recombinations 0.28 eV (22%) too high. In rev-vdW-DF2, 29 differences between them of over 0.2 eV (0.87 on average) were 58% off, and 86% had the right sign. So rev-vdW-DF2 missed our pass mark (0.2 eV and 25%, with differences under 50% off and 85% right in sign). RPBE met it. Trends between faces are barely tested. No measured case had a halogen, a precursor or a large ligand, or was on Mo or a silicide.", "In all 26 whole reactions that were checked against tabulated enthalpies (of metal halides, carbonyls and RuO₄), all four methods put the way from the gaseous precursor to the film too far uphill, by a mean 1.6 to 1.9 eV a molecule (47% to 57% of the mean size). Their spread doesn't show this error, and how it's shared among the steps is unknown.", "A random 162 steps were searched again on PET-MAD alone, about three times as hard and from another seed. In rev-vdW-DF2 its top was over 0.1 eV lower (about 14% of a typical barrier) in 24, and that much higher in 11. Only 10 of the lower ones were converged saddles that lead to the products, and those were at most 0.5 eV lower.", "As a test of the program alone, VASP made r²SCAN+rVV10 single points on the same structures for 1099 steps of smaller fragments without spin. Its barriers differed from our DFT code's by a mean 0.004 eV (0.6% of their mean size), and by at most 0.03."], "outcome": "On the lowest proposed path DFT couldn't converge this step's saddle, so the barrier is only an estimate, which may be too high or too low. The top is no stationary point: DFT relaxed it with its reacting coordinates held where PET-MAD's path was highest, and with springs on any other bond within the adsorbate that was about to part. ", "reaction_energy_eV": {"rev-vdW-DF2": 0.76, "r²SCAN+rVV10": 0.88, "optB88-vdW": 0.82, "RPBE": 0.91, "range": "0.15 eV, 18% of their mean size (0.12 eV without RPBE)", "signs": "agree"}, "in_rev-vdW-DF2": {"apart": {"Zr(CH3)2(Cp)*": "Zr to 2 Si and 2 Zr; C to 1 Si and 1 Zr", "Zr(CH3)2*": "Zr to 3 Si and 3 Zr; C to 1 Zr", "(Cp)*": "C to 1 Si; C to 1 Zr"}, "at_the_top": {"bonds_to_the_slab_Å": {"Zr1–Si(s)": [2.57, 2.74, 2.89], "Zr1–Zr(s)": [3.14, 3.32, 3.76], "C2–Si(s)": [1.97]}, "own_bonds_Å": {"Zr1–C2": 2.75, "Zr1–H4": 2.35, "Zr1–C6": 2.29, "Zr1–C10": 2.71, "C10–C12": 1.45, "C12–C14": 1.38, "C14–C16": 1.45, "C10–C18": 1.42, "C16–C18": 1.42}, "bader_charge_e": -0.14, "bader_charges_e": {"Zr1": 1.48, "C2": -0.66, "C6": -0.46, "C10": -0.24, "C12": -0.06, "C14": -0.06, "C16": -0.17, "C18": -0.05}, "work_function_eV": {"clean": 4.95, "with_it": 4.55}, "d_band_centre_of_the_bonded_atoms_when_clean_eV": 1.3, "largest_move_of_a_slab_atom_Å": 0.21, "wavenumbers_cm-1": "58i 39 79 90 97 109 120 125 132 143 167 182 206 230 293 419 444 454 531 566 572 691 699 712 736 746 802 810 853 856 955 983 1029 1045 1100 1111 1226 1239 1313 1329 1332 1368 1373 1386 1399 1444 2800 2871 2922 2937 2956 2985 3002 3088 3112 3121 3137", "structure_Å": "Zr1 0.00 0.00 0.88; C2 2.08 1.69 1.51; H3 2.31 2.77 1.42; H4 1.14 1.66 2.10; H5 2.86 1.19 2.11; C6 1.31 -1.11 2.41; H7 2.35 -1.26 2.07; H8 1.35 -0.52 3.34; H9 0.91 -2.11 2.65; C10 -2.00 -0.48 2.66; H11 -1.13 0.03 3.11; C12 -2.18 -1.92 2.65; H13 -1.38 -2.66 2.70; C14 -3.53 -2.19 2.59; H15 -3.99 -3.18 2.57; C16 -4.25 -0.93 2.54; H17 -5.31 -0.81 2.75; C18 -3.29 0.11 2.64; H19 -3.51 1.17 2.73; Si(s) 0.33 -0.07 -1.99; Zr(s) 2.69 -1.58 -1.21; Zr(s) -2.30 -0.56 -1.18; Zr(s) -0.20 2.61 -1.16; Si(s) -0.03 -2.19 -0.46; Si(s) 2.16 1.12 -0.38"}}, "run_times": ["a search for a fragment's poses with the learned potential PET-MAD (73 atoms): 565 s on 16 vCPUs (Intel Xeon).", "a search for a step's saddles with the learned potential PET-MAD (73 atoms): 3,206 s on 16 vCPUs (Intel Xeon).", "rev-vdW-DF2 search for a saddle and its ends in our DFT code, with the learned potential PET-MAD choosing the steps, 2 runs (73 atoms): 295 to 1,152 s each on 16 vCPUs (AMD EPYC, Intel Xeon).", "rev-vdW-DF2 relaxation of a slab in our DFT code (54 atoms): 18 s on 16 vCPUs (AMD EPYC).", "rev-vdW-DF2 single point on a slab in our DFT code, with a search for lower electronic states, 3 runs (54 to 73 atoms): 10 to 330 s each on 16 vCPUs (AMD EPYC, Intel Xeon).", "r²SCAN+rVV10 single point on a slab in our DFT code, with a search for lower electronic states, 2 runs (54 to 73 atoms): 151 to 227 s each on 16 vCPUs (Intel Xeon).", "optB88-vdW single point on a slab in our DFT code, with a search for lower electronic states, 2 runs (54 to 73 atoms): 29 to 75 s each on 16 vCPUs (AMD EPYC, Intel Xeon).", "RPBE single point on a slab in our DFT code, with a search for lower electronic states, 2 runs (54 to 73 atoms): 42 to 44 s each on 16 vCPUs (Intel Xeon).", "searches for saddles and their ends with a learned potential, and not DFT (73 atoms): 38 s on one shared H100.", "rev-vdW-DF2 force constants of an adsorbate by finite differences in our DFT code, 4 runs (73 atoms): 443 to 640 s each on 16 vCPUs (Intel Xeon)."]}